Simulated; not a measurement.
{"formula": "GaV2O6", "space_group": "P4_2nm", "property": "effective masses", "method": {"name": "r²SCAN+U without spin–orbit coupling or phonons, as the bare bands' conductivity masses, averaged over each edge's carriers at 300 K", "program": "The DFT code and BoltzTraP2 26.3.1"}, "notes": ["A carrier's mass is the harmonic mean over directions.", "The distance to the next band is the least at one k-point, among the states within 0.1 eV of the edge.", "The moments are held in their order, which a real crystal may have lost at 300 K. Another order, even of nearly the same energy, can halve or double a heavy mass.", "These masses can depend strongly on the U, and with the same U two codes differed by a quarter in one of our tests. Real carriers in such a crystal may hop as small polarons, which are left out.", "The remaining notes are on the crystal's structure and ground state.", "r²SCAN+U can choose the wrong magnetic order, or give one to a crystal that really has none.", "A U can give moments to a compound with one d electron that really has none, as it does the metal SrVO₃, and VO₂, whose ions really pair.", "With a U, an order of the d orbitals can distort a crystal far more than it really does."], "caution": "Some of these results are doubtful; see the notes after them.", "structure": {"cell": {"a": 4.475, "c": 8.791}, "sites": [["Ga", "2a", 0, 0, 0], ["V", "2a", 0, 0, 0.3309], ["V", "2a", 0, 0, 0.6581], ["O", "4c", 0.1935, 0.1935, 0.5122], ["O", "4c", 0.2034, 0.2034, 0.8328], ["O", "4c", 0.2041, 0.2041, 0.1724]], "relaxed_in": "r²SCAN+U (U = 1 eV on V)", "starting_structure": "a calculated one from the Alexandria database"}, "values": {"electron_mass_mₑ": 5.9, "electron_masses_by_direction_mₑ": {"in the ab plane": 5.2, "along c": 7.8}, "electron_density_of_states_mass_mₑ": 11, "effective_density_of_conduction_states_at_300_K_per_cm3": 8.5e+20, "distance_to_the_next_conduction_band_of_its_spin_eV": 0.0, "hole_mass_mₑ": 20, "hole_masses_by_direction_mₑ": {"in the ab plane": 16, "along c": 35}, "hole_density_of_states_mass_mₑ": 23, "effective_density_of_valence_states_at_300_K_per_cm3": 2.7e+21, "distance_to_the_next_valence_band_of_its_spin_eV": 0.0}, "ground_state": {"method": "r²SCAN+U", "program": "dft", "energy_above_hull_meV_per_atom": 60, "magnetic_order": "antiferromagnetic", "kind_of_order_is_decided_in_this_method": false}, "notes_on_the_results": {"notes": ["The gap of these bands, 1.10 eV, is well under HSE06's, 2.36, but HSE06 can overstate the gaps of such compounds, so either may be the nearer.", "The magnetic cell is twice as large as the crystal's primitive cell. That folds the bands, so the next band can be the same one, brought from another wavevector.", "The remaining notes are on the crystal's structure and ground state.", "The crystal's relaxation began in space group P4_2/mnm with 18 atoms in the primitive cell, and didn't keep that symmetry.", "The magnetic order is undecided, since the lowest states are too close to rank with confidence.", "The gap depends on the order: in r²SCAN+U and on the same k-points, another state, with a net moment of 1.0 μB per formula unit, has a gap that is 0.38 eV narrower."], "on_the_method": {"known_error": "We have no test on magnets or on bands as narrow as its electrons' and holes', whose masses depend strongly on the functional and the U, and whose real carriers often hop as small polarons."}}, "run_times": {"this_property": ["r²SCAN+U single point with band energies, 6 runs (36 atoms, 147 k-points, spin-polarised): from 17 s (bands at 1 k-point) to 3.8 min (bands at 320 k-points) on 16 vCPUs (AMD EPYC), summing to 11 min.", "BoltzTraP2, band interpolation and Boltzmann transport (36 atoms, 26 bands, 227 irreducible k-points): 8 s on 4 vCPUs (AMD EPYC).", "Together these used 3.1 vCPU-hours."]}}